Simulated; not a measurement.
{"formula": "La2Si2O7", "space_group": "P2_1/c", "property": "core-level binding energy in X-ray photoemission", "of": {"line": "Si 2p3/2"}, "method": {"name": "HSE06 without the valence electrons' spin–orbit coupling, with a core electron taken out of one atom in a supercell of 88 atoms, and the valence electrons relaxed (ΔSCF)", "program": "dft", "known_error": "In our tests without moments, this calculation in HSE06 missed 25 measured lines of B to Ti by 0.45 eV on average, mostly on the low side."}, "notes": ["The hole leaves the supercell charged. The DFT code adds 0.57 eV for its periodic images, with the electrons' permittivity of 3.2 that it gives in r²SCAN.", "Counted from the valence band's top, an energy tells as much of that top as of the atom's charge, and a spectrum that is counted from the Fermi level would lie higher.", "The sites of Si are numbered as the structure lists them, and a value without a site is the mean over its atoms.", "The energies are the calculation's own, with no measured line to set their scale. In the supercell, the DFT code's search for a lower state of the electrons was off. Satellites, vibrations and surfaces are left out.", "The remaining notes are on the crystal's structure and ground state.", "The gap in r²SCAN is typically 20 to 30% too narrow, by our tests."], "caution": "The crystal's structure or ground state is in some doubt; see the notes after the results.", "values": {"binding_energy_from_the_valence_band_top_eV": 97.97, "binding_energy_from_the_valence_band_top_by_site_eV": {"Si1": 98.04, "Si2": 97.9}, "counted_from": "the valence band's top"}, "structure": {"cell": {"a": 5.444, "b": 8.794, "c": 14.23, "beta": 112.09}, "sites": [["La", "4e", 0.0201, 0.189, 0.2673], ["La", "4e", 0.346, 0.1097, 0.5891], ["Si", "4e", 0.2945, 0.7431, 0.028], ["Si", "4e", 0.4113, 0.5094, 0.6795], ["O", "4e", 0.0754, 0.6529, 0.0598], ["O", "4e", 0.2277, 0.7339, 0.9077], ["O", "4e", 0.2462, 0.5856, 0.7417], ["O", "4e", 0.2738, 0.035, 0.7538], ["O", "4e", 0.3345, 0.1683, 0.1734], ["O", "4e", 0.3315, 0.5821, 0.5668], ["O", "4e", 0.4294, 0.1445, 0.4208]], "relaxed_in": "r²SCAN", "starting_structure": "a calculated one from the Materials Project"}, "ground_state": {"method": "r²SCAN", "program": "dft", "energy_above_hull_meV_per_atom": 5, "magnetic_order": "none"}, "notes_on_the_results": {"notes": ["The same calculation in plain r²SCAN gives a mean of 100.47 eV. Part of that difference is the core's own, and alike in all of the element's crystals.", "The remaining notes are on the crystal's structure and ground state.", "The crystal lies 5 meV per atom above another structure of this formula, in space group P4_1."]}, "run_times": {"this_property": ["HSE06 single point (44 atoms, 6 k-points): 33 s on 16 vCPUs (AMD EPYC).", "r²SCAN DFPT permittivity and Born charges with their ground state (44 atoms, 20 k-points, further k-points of its own for the field's response): 27 s on 16 vCPUs (AMD EPYC).", "pydefect, image-charge correction: 1 s on 4 vCPUs (Intel Xeon).", "HSE06 ΔSCF core-level binding energy from a ground state and a spin-polarised core-hole run, 2 runs (88 atoms, 3 k-points): 20 to 23 min each on 32 vCPUs (AMD EPYC).", "r²SCAN single point (44 atoms, 6 k-points): 15 s on 4 vCPUs (AMD EPYC).", "r²SCAN ΔSCF core-level binding energy from a ground state and a spin-polarised core-hole run, 2 runs (88 atoms, 3 k-points): 81 to 94 s each on 16 vCPUs (AMD EPYC).", "Together these used 24 vCPU-hours."]}}